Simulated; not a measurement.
{"formula": "Bi2ZnO6", "space_group": "P4_2/mnm", "property": "relaxed structure and formation energy", "method": {"name": "r²SCAN", "program": "dft", "known_error": "On oxides and halides in our tests, it missed measured formation enthalpies by 0.07 eV per atom and volumes by 1% on average. Its competing phases and elements may have used any of our builds. Put on one zero, their energies agreed within 0.13 meV per atom in nine of ten, but about one magnetic run in fifty ended in another state."}, "notes": ["A learned potential took the relaxation's first steps, and DFT finished it. No distortion of lower symmetry was looked for, except any that an order of spins or orbitals brings, so the crystal may be unstable against one.", "The values with spin–orbit coupling rest on a further run, with no atom moved. All the others leave it out. In our tests on four compounds of Pb, formation energies lay 0.12 eV per atom below measured enthalpies on average without the coupling, and 0.03 below with it.", "The hull is built from a list of measured and predicted phases of these elements, in the same method. Most of those were relaxed by a learned potential and then loosely by DFT, which in a few left the potential's cell as it was.", "Without spin–orbit coupling, which lowers free atoms of Tl, Pb, Bi and Po, the cohesive energy is too high.", "A label such as O1 counts that element's sites, in the structure's order.", "The formation energy is relative to rhombohedral Bi, hcp Zn and O₂ molecules."], "caution": "Some of these results are doubtful; see the notes after them.", "values": {"formation_energy_eV_per_atom": -1.052, "energy_above_hull_meV_per_atom": 48, "cohesive_energy_eV_per_atom": 3.62, "band_gap_eV": 0.0, "states_at_fermi_level_per_eV_per_atom": null, "unenhanced_sommerfeld_coefficient_mJ_per_K2_per_mol_of_atoms": null, "density_g_per_cm3": 8.35, "volume_Å3_per_atom": 12.8, "magnetic_order": "none", "formation_energy_with_spin_orbit_eV_per_atom": -0.947, "band_gap_with_spin_orbit_eV": 0.0, "states_at_fermi_level_with_spin_orbit_per_eV_per_atom": null, "dimensions_of_bonding": 3, "is_polar": false, "nearest_neighbours_Å": {"Zn–O": 2.08, "Bi–O": 2.1}, "neighbours": {"Bi": "6 O (2 at 2.10, 2 at 2.11 and 2 at 2.12 Å) [BiO₆ octahedron, angles 78 to 101°]", "Zn": "6 O (2 at 2.08 and 4 at 2.09 Å) [ZnO₆ octahedron, angles 79 to 101°]", "O1": "1 Zn at 2.08 Å and 2 Bi at 2.12 Å", "O2": "1 Zn at 2.09 Å and 2 Bi at 2.10 and 2.11 Å"}, "shortest_distances_of_other_pairs_Å": {"Bi–Zn": 3.26, "Bi–Bi": 3.27}, "lowest_mixture_of_other_formulas": [{"formula": "BiO2", "space_group": "C2/c", "share_of_atoms": 0.667, "formation_energy_eV_per_atom": -1.1, "structure_is_from": "the Materials Project"}, {"formula": "ZnO", "space_group": "P6_3mc", "share_of_atoms": 0.222, "formation_energy_eV_per_atom": -1.636, "structure_is_from": "the Materials Project"}, {"formula": "O2", "space_group": "C2/m", "share_of_atoms": 0.111, "formation_energy_eV_per_atom": -0.028, "structure_is_from": "the Materials Project"}], "energy_above_that_mixture_meV_per_atom": 48}, "measured": ["Measured: band gap 1.53 eV (trirutile).", "Measured: optical gap 1.53 eV (diffuse reflectance).", "Measured: optical gap 1.7 eV (diffuse reflectance)."], "structure": {"cell": {"a": 4.853, "c": 9.78}, "sites": [["Bi", "4e", 0, 0, 0.3328], ["Zn", "2a", 0, 0, 0], ["O", "4f", 0.3029, 0.3029, 0], ["O", "8j", 0.3074, 0.3074, 0.3346]], "relaxed_in": "r²SCAN", "before_relaxation": {"source": "a guess, made by putting other elements into another crystal's structure, and relaxing or resizing it with learned potentials", "space_group": "P4_2/mnm", "cell": {"a": 4.858, "c": 9.769}, "sites": [["Bi", "4e", 0, 0, 0.3329], ["Zn", "2a", 0, 0, 0], ["O", "4f", 0.3025, 0.3025, 0], ["O", "8j", 0.3079, 0.3079, 0.335]]}}, "notes_on_the_results": {"notes": ["Through its 6 O, Bi shares edges with 1 Bi and 1 Zn, and corners with 4 Bi (Bi–O–Bi 128°) and 4 Zn. Through its 6 O, Zn shares edges with 2 Bi, and corners with 8 Bi.", "Learned potentials relaxed some other structures of this formula and put them higher, and DFT didn't calculate them. The nearest is in space group Pmn2_1, and is estimated to lie about 125 meV per atom higher.", "The relaxed crystal is itself among the listed phases, one built by analogy with a form of Bi₂MgO₆.", "No lower state came from starting with parallel spins.", "It has no gap, as the valence and conduction bands overlap, by at least 0.03 eV.", "With spin–orbit coupling it has no gap, as the valence and conduction bands touch. Without it there is none, as they overlap by at least 0.03 eV.", "Its bands, in r²SCAN, touch or overlap only slightly, and that functional can close a real gap.", "No value is given for the states at the Fermi level or the Sommerfeld coefficient, since the states vary too steeply with energy there for an average to describe them."]}, "run_times": {"relaxation_and_ground_state": ["The learned potential PET-MAD, first guess at the structure, which DFT may not use (18 atoms): 16 s on 4 vCPUs (AMD EPYC).", "r²SCAN single point, 5 runs (18 atoms): from 11 s (75 k-points, spin-polarised) to 15 s (72 k-points, spin-polarised, light settings) on 4 vCPUs (AMD EPYC), summing to 62 s.", "r²SCAN relaxation (18 atoms, 192 k-points, 6 steps): 10 s on 16 vCPUs (AMD EPYC).", "r²SCAN single point with band energies, 3 runs (18 atoms, 192 k-points): from 8 s (bands at 34 k-points) to 17 s (bands at 327 k-points) on 16 vCPUs (AMD EPYC), summing to 38 s.", "r²SCAN single point with band energies (18 atoms, 192 k-points, bands at 20 k-points): 14 s on 4 vCPUs (AMD EPYC).", "r²SCAN single point with density of states (18 atoms, 72 k-points, 576-point k-mesh for the density of states): 8 s on 16 vCPUs (AMD EPYC).", "r²SCAN+SOC single point with density of states (18 atoms, 72 k-points, 576-point k-mesh for the density of states): 92 s on 16 vCPUs (AMD EPYC).", "r²SCAN+SOC single point with band energies (18 atoms, 72 k-points, bands at 13 k-points): 15 s on 16 vCPUs (AMD EPYC).", "Together these used 50 vCPU-minutes."]}}